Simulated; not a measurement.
{"formula": "NiRh5Al4", "space_group": "P4/mmm", "property": "Bader charges", "method": {"name": "r²SCAN, with Bader's analysis of the density", "program": "our DFT code", "known_error": "In our tests on over 100 crystals, our DFT code's and VASP's mean charges of an element differed by 0.01 e in the median, and by about 0.3 e at most, in perchlorates, where our DFT code's match a calculation with all the electrons."}, "notes": ["Sites are numbered by element in the order of the structure's list, and are given only where an element's atoms differ by 0.05 e or more.", "A Bader charge is not an oxidation state: in a salt it's usually smaller, and in an alloy it also counts how the atoms share the space.", "Our own script averages the atoms' charges, and gives any maximum of the density on a bond between two like atoms of a non-metal or metalloid to those atoms.", "Electrons between the atoms, as in an electride, count as an atom's unless the density has a maximum there.", "The remaining notes are on the crystal's structure and ground state.", "r²SCAN can give a metal moments that are too large, or that the real one lacks, and can choose the wrong order."], "caution": "The crystal's structure or ground state is in some doubt; see the notes after the results.", "values": {"mean_charges_e": {"Ni": 0.25, "Rh": -1.72, "Al": 2.09}, "charges_of_unlike_sites_e": {"Rh1": -2.03, "Rh2": -1.29, "Rh3": -2.01}, "mean_basin_volumes_Å3": {"Ni": 10.4, "Rh": 20.1, "Al": 5.0}}, "structure": {"cell": {"a": 2.972, "c": 14.789}, "sites": [["Ni", "1a", 0, 0, 0], ["Rh", "1d", 0.5, 0.5, 0.5], ["Rh", "2h", 0.5, 0.5, 0.099], ["Rh", "2h", 0.5, 0.5, 0.2996], ["Al", "2g", 0, 0, 0.1945], ["Al", "2g", 0, 0, 0.3984]], "relaxed_in": "r²SCAN", "starting_structure": "a calculated one from the Alexandria database"}, "ground_state": {"method": "r²SCAN", "program": "our DFT code", "energy_above_hull_meV_per_atom": 23, "magnetic_order": "ferromagnetic", "kind_of_order_is_decided_in_this_method": false}, "notes_on_the_results": {"notes": ["The remaining notes are on the crystal's structure and ground state.", "The magnetic order is undecided, since the lowest states are too close to rank with confidence."]}, "run_times": {"this_property": ["Our DFT code, r²SCAN single point with Bader charges (10 atoms, 784 k-points, spin-polarised): 32 s on 16 vCPUs (AMD EPYC)."]}}